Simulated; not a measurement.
{"formula": "LiAlSnO4", "space_group": "Imma", "property": "relaxed structure and formation energy", "method": {"name": "r²SCAN", "program": "dft", "known_error": "On oxides and halides in our tests, it missed measured formation enthalpies by 0.07 eV per atom and volumes by 1% on average. Its competing phases and elements may have used any of our builds. Put on one zero, their energies agreed within 0.13 meV per atom in nine of ten, but about one magnetic run in fifty ended in another state."}, "notes": ["A learned potential took the relaxation's first steps, and DFT finished it. No distortion of lower symmetry was looked for, except any that an order of spins or orbitals brings, so the crystal may be unstable against one.", "The values with spin–orbit coupling rest on a further run, with no atom moved. All the others leave it out.", "The hull is built from a list of measured and predicted phases of these elements, in the same method. Most of those were relaxed by a learned potential and then loosely by DFT, which in a few left the potential's cell as it was.", "A label such as O1 counts that element's sites, in the structure's order.", "The formation energy is relative to bcc Li, fcc Al, grey Sn and O₂ molecules.", "Our list of phases has no other structure of this formula, so none was compared.", "The gap in r²SCAN is typically 20 to 30% too narrow, by our tests."], "values": {"formation_energy_eV_per_atom": -2.44, "energy_above_hull_meV_per_atom": 57, "cohesive_energy_eV_per_atom": 5.27, "band_gap_eV": 3.89, "gap_is_direct": true, "least_direct_gap_eV": 3.89, "density_g_per_cm3": 4.82, "volume_Å3_per_atom": 10.67, "magnetic_order": "none", "formation_energy_with_spin_orbit_eV_per_atom": -2.437, "band_gap_with_spin_orbit_eV": 3.89, "least_direct_gap_with_spin_orbit_eV": 3.89, "dimensions_of_bonding": 3, "is_polar": false, "nearest_neighbours_Å": {"Al–O": 1.94, "Li–O": 1.94, "Sn–O": 2.05}, "neighbours": {"Li": "4 O (2 at 1.94 and 2 at 2.10 Å) [LiO₄ tetrahedron, angles 102 to 118°]", "Al": "6 O (4 at 1.94 and 2 at 1.95 Å) [AlO₆ octahedron, angles 84 to 96°]", "Sn": "6 O (2 at 2.05 and 4 at 2.07 Å) [SnO₆ octahedron, angles 81 to 99°]", "O1": "2 Al at 1.94 Å, 1 Sn at 2.05 Å and 1 Li at 2.10 Å", "O2": "1 Li at 1.94 Å, 1 Al at 1.95 Å and 2 Sn at 2.07 Å"}, "shortest_distances_of_other_pairs_Å": {"Al–Al": 2.88, "Al–Sn": 2.98, "Sn–Sn": 3.1, "Li–Sn": 3.44, "Li–Al": 3.48, "Li–Li": 3.53}, "lowest_mixture_of_other_formulas": [{"formula": "LiAlO2", "space_group": "R-3m", "share_of_atoms": 0.571, "formation_energy_eV_per_atom": -2.968, "structure_is_from": "the Materials Project"}, {"formula": "SnO2", "space_group": "P4_2/mnm", "share_of_atoms": 0.429, "formation_energy_eV_per_atom": -1.869, "structure_is_from": "the Materials Project"}], "energy_above_that_mixture_meV_per_atom": 57}, "structure": {"cell": {"a": 5.751, "b": 6.192, "c": 8.39}, "sites": [["Li", "4e", 0, 0.25, 0.6282], ["Al", "4c", 0.25, 0.25, 0.25], ["Sn", "4a", 0, 0, 0], ["O", "8h", 0, 0.0405, 0.2427], ["O", "8i", 0.2387, 0.25, 0.0173]], "relaxed_in": "r²SCAN", "before_relaxation": {"source": "a calculated one from the Alexandria database", "space_group": "Imma", "cell": {"a": 5.825, "b": 6.268, "c": 8.501}, "sites": [["Li", "4e", 0, 0.25, 0.6299], ["Al", "4c", 0.25, 0.25, 0.25], ["Sn", "4a", 0, 0, 0], ["O", "8h", 0, 0.0405, 0.2429], ["O", "8i", 0.2395, 0.25, 0.0179]]}}, "notes_on_the_results": {"notes": ["Through its 4 O, Li shares corners with 6 Al and 6 Sn. Through its 6 O, Al shares edges with 2 Al and 4 Sn, and corners with 6 Li. Through its 6 O, Sn shares edges with 4 Al and 2 Sn, and corners with 6 Li.", "No moments survive from a start with parallel spins.", "The band gap is direct, at Γ."]}, "run_times": {"relaxation_and_ground_state": ["The learned potential PET-MAD, first guess at the structure, which DFT may not use (14 atoms): 10 s on 4 vCPUs (Intel Xeon).", "r²SCAN single point, 3 runs (14 atoms): from 6 s (48 k-points) to 14 s (288 k-points) on 4 vCPUs (Intel Xeon), summing to 31 s.", "r²SCAN relaxation (14 atoms, 4×4×4 k-mesh, 5 steps): 17 s on 4 vCPUs (Intel Xeon).", "r²SCAN single point with band energies, 2 runs (14 atoms, 4×4×4 k-mesh): 6 s (bands at 4 k-points) and 16 s (bands at 92 k-points) on 4 vCPUs (Intel Xeon).", "r²SCAN+SOC single point with band energies (14 atoms, 48 k-points, bands at 10 k-points): 4 s on 16 vCPUs (Intel Xeon).", "Together these used 6.4 vCPU-minutes."]}}